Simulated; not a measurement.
{"formula": "MgTe", "space_group": "P6_3/m", "property": "spin–orbit splittings at the band edges", "method": {"name": "r²SCAN with spin–orbit coupling", "program": "dft", "known_error": "In our tests on 11 semiconductors with no atom heavier than tellurium, r²SCAN's split-off energies were typically 5% under the measured ones (in Carrier and Wei, arXiv:cond-mat/0403409), while its gaps are usually too narrow, and its spin splittings have had only one test against measurement (Sakano et al., arXiv:1205.3005)."}, "notes": ["The bands, and so the gap, were made self-consistent with spin–orbit coupling, with no atom moved.", "The crystal has an inversion, which with time reversal keeps every level twofold, so no band's spins are split.", "The remaining notes are on the crystal's structure and ground state.", "The gap in r²SCAN+rVV10 is typically 20 to 30% too narrow, by our tests.", "With spin–orbit coupling a gap in r²SCAN+rVV10 is usually too narrow, so it needn't be nearer the real one than the gap without."], "caution": "Some of these results are doubtful; see the notes after them.", "values": {"r²SCAN_gap_without_the_coupling_eV": 3.3, "r²SCAN_gap_with_the_coupling_eV": 3.11, "valence_top_at": "Γ", "conduction_bottom_at": "Γ", "valence_spin_splitting_meV": 0, "valence_spin_splitting_coefficient_α_eV_Å": 0, "conduction_spin_splitting_meV": 0, "conduction_spin_splitting_coefficient_α_eV_Å": 0}, "measured": ["Measured on MgTe (zincblende, F-43m): band gap 3.4 eV (direct, low temperature).", "Measured on MgTe (phase not stated): band gap 3.49 eV."], "structure": {"cell": {"a": 10.948, "c": 4.629}, "sites": [["Mg", "6h", 0.0685, 0.4217, 0.25], ["Te", "6h", 0.0918, 0.6903, 0.25]], "relaxed_in": "r²SCAN+rVV10", "starting_structure": "a calculated one from the Alexandria database"}, "ground_state": {"method": "r²SCAN+rVV10", "program": "dft", "energy_above_hull_meV_per_atom": 101, "magnetic_order": "none"}, "notes_on_the_results": {"notes": ["Without the coupling, the valence edge at Γ has three levels within 223 meV. With it, the second pair of levels there lies 172 meV lower than the first, and the third 299 meV lower. The closest fit to one threefold level has a split-off energy of 153 meV. That doesn't count as a value, since without the coupling another level lies only 84 meV beyond them, and may be among those pairs.", "Without the coupling, the conduction edge isn't a threefold level that lies clear of the other bands, so it gets no split-off energy.", "The remaining notes are on the crystal's structure and ground state.", "The crystal lies 101 meV per atom above another structure of this formula, a measured one (COD 1538744) in space group P6_3mc."]}, "run_times": {"this_property": ["r²SCAN single point, 2 runs (12 atoms): 12 s (45 k-points) and 20 s (128 k-points) on 4 vCPUs (Intel Xeon).", "r²SCAN single point with band energies (12 atoms, 45 k-points, bands at 40 k-points): 10 s on 16 vCPUs (Intel Xeon).", "r²SCAN single point with band energies (12 atoms, 45 k-points, bands at 3 k-points): 18 s on 4 vCPUs (Intel Xeon).", "r²SCAN+SOC single point with band energies (12 atoms, 45 k-points, with a search for the band edges over many further k-points): 13 s on 16 vCPUs (AMD EPYC).", "Together these used 9.5 vCPU-minutes."]}}